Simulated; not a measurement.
{"formula": "Sr2MnZn3Ge4", "space_group": "P-4m2", "property": "altermagnetism and spin splitting", "method": {"name": "r²SCAN", "program": "dft", "known_error": "Its classing of a given order agreed with a second analysis for all 137 antiferromagnets in our tests, so it is as sure as the calculated order and structure."}, "notes": ["The remaining notes are on the crystal's structure and ground state.", "r²SCAN can give a metal moments that are too large, or that the real one lacks, and can choose the wrong order."], "values": {"is_altermagnet": false, "largest_spin_moment_within_a_sphere_μB": 4.01}, "structure": {"cell": {"a": 4.373, "c": 10.657}, "sites": [["Sr", "2g", 0, 0.5, 0.2557], ["Mn", "1a", 0, 0, 0], ["Zn", "1b", 0.5, 0.5, 0], ["Zn", "2g", 0, 0.5, 0.6311], ["Ge", "1c", 0.5, 0.5, 0.5], ["Ge", "1d", 0, 0, 0.5], ["Ge", "2g", 0, 0.5, 0.8666]], "relaxed_in": "r²SCAN", "starting_structure": "a calculated one from the Alexandria database"}, "ground_state": {"method": "r²SCAN", "program": "dft", "energy_above_hull_meV_per_atom": 9, "magnetic_order": "antiferromagnetic"}, "notes_on_the_results": {"notes": ["In the calculated order, spins are parallel out to 9.78 Å, and opposed in all of the Mn–Mn pairs at 10.66 Å and in all at 11.52 Å. The real crystal's pattern can be another.", "It isn't an altermagnet, since a translation takes one spin's atoms to the other's, which makes the two spins' bands the same at every k-point. None of the orders that were searched is one."]}}